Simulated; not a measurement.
{"material": "NbAu₂ on In₂AsP(001)", "family": "metallic compounds on III–V and II–VI semiconductors", "design": {"semiconductor": "In2AsP", "face": "(001)", "contact": "NbAu2"}, "name": "NbAu₂ on In₂AsP(001)", "semiconductor": "In2AsP", "semiconductor_face": "(001)", "contact": "NbAu2", "contact_structure": "relaxed from COD 1510446", "contact_space_group": "P6/mmm", "spin": "none, so any magnetic order is left out", "terminating_element": null, "segregated_element": null, "method": "Periodic cells of alternating semiconductor and contact, each with two interfaces and its own orientation of the contact, which takes the strain. The learned potential PET-MAD chose each cell's endings and arrangement. Our DFT code then relaxed all but the semiconductor's middle in r²SCAN (PAW, 480 eV). A barrier joins r²SCAN's Fermi level to the bulk's HSE06 band edges through the electrostatic potential in that middle, with spin–orbit coupling in the valence edge. It and the interface energy are means of the cell's two interfaces. The interface energy is against the bulk semiconductor and the strained contact, whose strain energy is the learned potential's, at the chemical potentials given, which are in the middle of any range that is left free, and against the pure element for any added atoms. That with no reservoir has each cell at the potentials that favour it least, of those that the two crystals allow with the difference between the two mixed elements held as given. A relaxation has settled once its forces are under 0.12 eV/Å and the next step promises under 0.03 eV, or once they are under 0.35 eV/Å and two steps have gained under 0.03 eV.", "check_against_measurements": {"summary": "This method failed its comparison with measurements on such contacts. Against 47 published barriers of cleanly laid contacts on III–V crystals, nearly all pure metals and two on an antimony-covered face, it was 0.30 eV off (root mean square), and 0.19 eV too low on average. The difference between two contacts on one crystal was 0.22 eV off, which is worse than the 0.17 eV of predicting none, though the difference between two semiconductors under one metal did beat that. These compounds, the ordered alloys and interface energies are unchecked. So these values are this method's, and aren't known to be a real contact's.", "properties": {}}, "notes": ["arsenic's chemical potential is against its layers as r²SCAN relaxed them, which lie much further apart than in grey arsenic", "every interface is clean and at 0 K; the search lets the outer 3 to 4 Å of each crystal mix, which for a reactive metal can take up most or all of the contact, as that may be only 11 Å thick", "the search is short and can miss the lowest arrangement, and the barriers have no image lowering or band bending", "the k-mesh is shifted to leave out the zone's centre, so states at a band's very edge aren't sampled; a negative barrier means that the Fermi level lies in the band, and its size is rough", "VASP supplied the band edges' small steps from the k-mesh to the true extrema, and the spin–orbit shift", "the two mixed elements' chemical potentials differ as the energies of formation of InAs and InP do, or as nearly as the contact allows", "In₂AsP is an ordered crystal, which stands for the alloy with equal parts"], "caution": "Some of these results are doubtful; see the notes after them.", "electron_barrier_eV": -0.02, "hole_barrier_eV": 0.77, "hse06_band_gap_eV": 0.75, "interface_energy_J_per_m2": 0.9, "interface_energy_with_no_reservoir_J_per_m2": 0.98, "values_are": "means over the cells", "cells_without_a_result": 0, "barrier_standard_error_eV": 0.07, "barrier_standard_error_is": "from the 0.14 eV by which such a contact's cells usually scatter", "chemical_potentials_against_the_elements_eV": {"In": -0.37, "As": -0.39, "P": -0.37, "Nb": -0.25, "Au": -0.13}, "cells": [{"contact_face": "(10-11)", "contact_strains_percent": [1.9, -2.7], "area_angstrom2": 90.2, "formula": "As22Au46In47Nb22P26", "electron_barrier_eV": -0.05, "hole_barrier_eV": 0.8, "interface_energy_J_per_m2": 0.88, "k_mesh": [4, 4, 1], "largest_force_eV_per_angstrom": 0.102, "relaxation_settled": true, "thickest_mixed_layer_angstrom": 1.3, "contact_atoms": 68, "contact_atoms_over_3.6_angstrom_from_the_semiconductors": 38, "structure_from_the_learned_potential": {"lattice_angstrom": [[-8.495, 4.248, 0.0], [-4.247, -8.496, 0.0], [-2.719, -1.8, 41.458]], "species": ["Au", "Au", "Au", "Au", "Nb", "Nb", "Nb", "Nb", "Au", "Au", "Au", "Au", "Au", "Au", "P", "Nb", "In", "Nb", "In", "Au", "Au", "Au", "Au", "P", "P", "P", "P", "In", "In", "In", "In", "In", "As", "As", "As", "As", "As", "In", "In", "In", "In", "In", "P", "P", "P", "P", "P", "In", "In", "In", "In", "In", "As", "As", "As", "As", "As", "In", "In", "In", "In", "In", "P", "P", "P", "P", "P", "In", "In", "In", "In", "In", "As", "As", "As", "As", "As", "In", "In", "In", "In", "In", "P", "P", "P", "P", "P", "In", "In", "In", "In", "In", "As", "As", "As", "As", "As", "In", "In", "In", "In", "In", "P", "P", "P", "P", "P", "In", "In", "In", "In", "In", "As", "As", "P", "Au", "Au", "Au", "Au", "Nb", "Nb", "Au", "Nb", "Au", "Nb", "Au", "Au", "Au", "Au", "Au", "Au", "Nb", "Nb", "Nb", "Nb", "Au", "Au", "Au", "Au", "Au", "Au", "Au", "Au", "Nb", "Nb", "Nb", "Nb", "Au", "Au", "Au", "Au", "Au", "Au", "Au", "Au", "Nb", "Nb", "Nb", "Nb", "Au", "Au", "Au", "Au"], "cartesian_positions_angstrom": [[-5.665, -0.575, -17.695], [-9.775, 1.577, -17.654], [-5.53, -5.929, -17.72], [-9.948, -3.586, -17.401], [-2.802, -5.279, -17.464], [-2.719, 0.059, -17.474], [-6.838, -3.25, -17.439], [-6.939, 2.003, -17.393], [-8.244, -5.78, -17.202], [-3.954, -2.555, -17.087], [-8.406, -0.778, -16.982], [-4.182, -8.191, -16.829], [-4.972, -4.412, -15.38], [-4.779, 0.77, -15.374], [-7.202, 0.582, -15.303], [-6.308, -6.834, -15.176], [-1.994, -3.616, -15.075], [-6.367, -1.814, -15.105], [-10.683, -4.813, -14.886], [-7.783, -4.255, -14.904], [-10.454, -2.05, -14.764], [-2.638, -0.977, -14.795], [-8.468, 2.124, -13.9], [-4.236, -6.38, -13.763], [-4.453, -2.186, -13.521], [-8.307, -2.098, -13.514], [-8.021, -6.426, -13.443], [-0.092, -0.079, -12.196], [-4.29, -4.362, -12.08], [-8.521, 0.086, -12.065], [-4.269, -0.085, -11.983], [-8.455, -4.173, -11.935], [-10.694, -4.214, -10.575], [-2.156, -4.259, -10.527], [-6.407, 0.055, -10.485], [-2.104, -0.011, -10.492], [-6.331, -4.266, -10.438], [-6.373, 2.192, -8.954], [-10.619, -2.126, -8.96], [-6.372, -6.4, -8.924], [-6.369, -2.093, -8.94], [-2.124, -2.143, -8.95], [-8.495, -6.372, -7.501], [-8.495, -2.124, -7.501], [-4.247, -6.372, -7.501], [-4.247, -2.124, -7.501], [-8.495, 2.124, -7.501], [-8.495, -4.248, -6.048], [-8.495, 0.0, -6.048], [-4.247, -4.248, -6.048], [-4.247, 0.0, -6.048], [0.0, 0.0, -6.048], [-10.618, -4.248, -4.501], [-10.618, 0.0, -4.501], [-6.371, -4.248, -4.501], [-6.371, 0.0, -4.501], [-2.124, 0.0, -4.501], [-6.371, 2.124, -2.952], [-10.618, -2.124, -2.952], [-6.371, -6.372, -2.952], [-6.371, -2.124, -2.952], [-2.124, -2.124, -2.952], [-8.495, -6.372, -1.5], [-8.495, -2.124, -1.5], [-4.247, -6.372, -1.5], [-4.247, -2.124, -1.5], [-8.495, 2.124, -1.5], [-8.495, -4.248, -0.047], [-8.495, 0.0, -0.047], [-4.247, -4.248, -0.047], [-4.247, 0.0, -0.047], [0.0, 0.0, -0.047], [-10.618, -4.248, 1.5], [-10.618, 0.0, 1.5], [-6.371, -4.248, 1.5], [-6.371, 0.0, 1.5], [-2.124, 0.0, 1.5], [-6.371, 2.124, 3.048], [-10.618, -2.124, 3.048], [-6.371, -6.372, 3.048], [-6.371, -2.124, 3.048], [-2.124, -2.124, 3.048], [-8.495, -6.372, 4.501], [-8.495, -2.124, 4.501], [-4.247, -6.372, 4.501], [-4.247, -2.124, 4.501], [-8.495, 2.124, 4.501], [-8.495, -4.248, 5.954], [-8.495, 0.0, 5.954], [-4.247, -4.248, 5.954], [-4.247, 0.0, 5.954], [0.0, 0.0, 5.954], [-10.618, -4.248, 7.501], [-10.618, 0.0, 7.501], [-6.371, -4.248, 7.501], [-6.371, 0.0, 7.501], [-2.124, 0.0, 7.501], [-6.334, 2.13, 9.042], [-10.576, -2.116, 9.044], [-6.399, -6.373, 9.029], [-6.347, -2.13, 9.048], [-2.246, -2.128, 9.025], [-8.573, 2.043, 10.377], [-4.244, -6.26, 10.458], [-8.452, -2.189, 10.515], [-4.217, 2.096, 10.539], [-4.282, -2.068, 10.618], [-0.088, 0.007, 11.629], [-8.229, -0.014, 11.899], [-8.255, -4.287, 12.039], [-4.46, -4.21, 12.063], [-4.471, 0.041, 12.169], [-10.785, -5.13, 13.145], [-10.452, -0.698, 13.307], [-1.829, 0.342, 13.497], [-6.594, 0.744, 13.921], [-6.349, -4.093, 13.97], [-10.957, -2.814, 14.622], [-2.62, -1.676, 14.623], [-8.334, 3.407, 14.969], [-3.762, 1.001, 14.98], [-5.303, -1.478, 14.986], [-8.092, -1.851, 14.922], [-8.828, -4.779, 14.971], [-3.712, -4.163, 15.059], [-9.215, 0.699, 15.13], [-5.211, -6.584, 15.16], [-6.122, 2.031, 16.502], [-6.129, -3.374, 16.726], [-10.344, -1.158, 16.846], [-1.889, -0.102, 16.912], [-7.408, -0.62, 17.065], [-7.418, -5.968, 17.16], [-11.746, -3.785, 17.209], [-3.151, -2.729, 17.254], [-8.767, -3.283, 17.36], [-4.565, -0.053, 17.437], [-8.688, 2.051, 17.484], [-4.493, -5.38, 17.532], [-9.715, -5.171, 19.0], [-5.43, -7.261, 19.213], [-9.68, 0.229, 19.216], [-5.444, -1.986, 19.073], [-11.005, -2.444, 19.475], [-6.769, -4.559, 19.418], [-2.513, -1.382, 19.499], [-6.743, 0.73, 19.423], [-8.046, 3.398, 19.795], [-3.826, 1.319, 19.765], [-3.826, -4.017, 19.83], [-8.074, -1.892, 19.696], [-9.042, -3.747, 21.384], [-4.757, -5.885, 21.505], [-8.973, 1.637, 21.595], [-4.79, -0.578, 21.39], [-10.348, -1.067, 21.803], [-6.096, -3.176, 21.765], [-1.854, 0.002, 21.819], [-6.052, 2.095, 21.682], [-11.655, -3.768, 22.104], [-7.403, -5.78, 22.074], [-3.131, -2.596, 22.104], [-7.425, -0.537, 22.037]]}, "structure_relaxed_in_r2scan": {"lattice_angstrom": [[-8.495, 4.248, 0.0], [-4.247, -8.496, 0.0], [-2.662, -1.854, 41.423]], "species": ["Au", "Au", "Au", "Au", "Nb", "Nb", "Nb", "Nb", "Au", "Au", "Au", "Au", "Au", "Au", "P", "Nb", "In", "Nb", "In", "Au", "Au", "Au", "Au", "P", "P", "P", "P", "In", "In", "In", "In", "In", "As", "As", "As", "As", "As", "In", "In", "In", "In", "In", "P", "P", "P", "P", "P", "In", "In", "In", "In", "In", "As", "As", "As", "As", "As", "In", "In", "In", "In", "In", "P", "P", "P", "P", "P", "In", "In", "In", "In", "In", "As", "As", "As", "As", "As", "In", "In", "In", "In", "In", "P", "P", "P", "P", "P", "In", "In", "In", "In", "In", "As", "As", "As", "As", "As", "In", "In", "In", "In", "In", "P", "P", "P", "P", "P", "In", "In", "In", "In", "In", "As", "As", "P", "Au", "Au", "Au", "Au", "Nb", "Nb", "Au", "Nb", "Au", "Nb", "Au", "Au", "Au", "Au", "Au", "Au", "Nb", "Nb", "Nb", "Nb", "Au", "Au", "Au", "Au", "Au", "Au", "Au", "Au", "Nb", "Nb", "Nb", "Nb", "Au", "Au", "Au", "Au", "Au", "Au", "Au", "Au", "Nb", "Nb", "Nb", "Nb", "Au", "Au", "Au", "Au"], "cartesian_positions_angstrom": [[-5.676, -0.566, -17.721], [-9.808, 1.58, -17.686], [-5.584, -5.897, -17.743], [-9.921, -3.636, -17.534], [-2.83, -5.324, -17.558], [-2.664, 0.066, -17.403], [-6.869, -3.241, -17.385], [-6.978, 2.006, -17.383], [-8.253, -5.765, -17.131], [-3.961, -2.518, -17.058], [-8.43, -0.747, -16.952], [-4.117, -8.076, -16.898], [-4.981, -4.399, -15.381], [-4.797, 0.749, -15.379], [-7.197, 0.578, -15.284], [-6.271, -6.909, -15.172], [-2.03, -3.607, -15.103], [-6.354, -1.805, -15.065], [-10.71, -4.764, -14.939], [-7.782, -4.308, -14.814], [-10.308, -2.039, -14.953], [-2.711, -1.011, -14.74], [-8.491, 2.152, -13.94], [-4.114, -6.335, -13.883], [-4.484, -2.189, -13.441], [-8.272, -2.143, -13.483], [-7.992, -6.516, -13.435], [-0.103, -0.013, -12.277], [-4.256, -4.383, -12.098], [-8.559, 0.091, -12.134], [-4.288, -0.094, -11.909], [-8.462, -4.235, -11.926], [-10.717, -4.223, -10.584], [-2.146, -4.265, -10.517], [-6.466, 0.051, -10.485], [-2.079, -0.015, -10.486], [-6.318, -4.293, -10.455], [-6.377, 2.182, -8.962], [-10.612, -2.142, -8.968], [-6.369, -6.411, -8.926], [-6.373, -2.107, -8.961], [-2.119, -2.143, -8.955], [-8.495, -6.372, -7.501], [-8.495, -2.124, -7.501], [-4.247, -6.372, -7.501], [-4.247, -2.124, -7.501], [-8.495, 2.124, -7.501], [-8.495, -4.248, -6.048], [-8.495, 0.0, -6.048], [-4.247, -4.248, -6.048], [-4.247, 0.0, -6.048], [0.0, 0.0, -6.048], [-10.618, -4.248, -4.501], [-10.618, 0.0, -4.501], [-6.371, -4.248, -4.501], [-6.371, 0.0, -4.501], [-2.124, 0.0, -4.501], [-6.371, 2.124, -2.952], [-10.618, -2.124, -2.952], [-6.371, -6.372, -2.952], [-6.371, -2.124, -2.952], [-2.124, -2.124, -2.952], [-8.495, -6.372, -1.5], [-8.495, -2.124, -1.5], [-4.247, -6.372, -1.5], [-4.247, -2.124, -1.5], [-8.495, 2.124, -1.5], [-8.495, -4.248, -0.047], [-8.495, 0.0, -0.047], [-4.247, -4.248, -0.047], [-4.247, 0.0, -0.047], [0.0, 0.0, -0.047], [-10.618, -4.248, 1.5], [-10.618, 0.0, 1.5], [-6.371, -4.248, 1.5], [-6.371, 0.0, 1.5], [-2.124, 0.0, 1.5], [-6.371, 2.124, 3.048], [-10.618, -2.124, 3.048], [-6.371, -6.372, 3.048], [-6.371, -2.124, 3.048], [-2.124, -2.124, 3.048], [-8.495, -6.372, 4.501], [-8.495, -2.124, 4.501], [-4.247, -6.372, 4.501], [-4.247, -2.124, 4.501], [-8.495, 2.124, 4.501], [-8.495, -4.248, 5.954], [-8.495, 0.0, 5.954], [-4.247, -4.248, 5.954], [-4.247, 0.0, 5.954], [0.0, 0.0, 5.954], [-10.618, -4.248, 7.501], [-10.618, 0.0, 7.501], [-6.371, -4.248, 7.501], [-6.371, 0.0, 7.501], [-2.124, 0.0, 7.501], [-6.331, 2.13, 9.062], [-10.576, -2.113, 9.058], [-6.4, -6.391, 9.044], [-6.371, -2.129, 9.06], [-2.238, -2.132, 9.062], [-8.553, 2.046, 10.414], [-4.244, -6.269, 10.457], [-8.469, -2.218, 10.542], [-4.224, 2.019, 10.556], [-4.318, -2.082, 10.622], [-0.054, 0.015, 11.684], [-8.243, -0.046, 11.933], [-8.231, -4.36, 12.038], [-4.613, -4.228, 12.059], [-4.547, -0.04, 12.252], [-10.73, -5.248, 13.12], [-10.577, -0.476, 13.209], [-1.882, 0.464, 13.395], [-6.661, 0.694, 14.034], [-6.443, -4.174, 14.058], [-10.965, -2.626, 14.524], [-2.518, -1.563, 14.525], [-8.206, 3.488, 14.982], [-3.73, 1.191, 14.957], [-5.19, -1.496, 14.912], [-8.018, -1.805, 14.947], [-9.053, -4.613, 15.024], [-3.714, -4.039, 15.079], [-9.255, 0.74, 15.16], [-5.176, -6.579, 15.132], [-6.114, 2.016, 16.558], [-6.107, -3.309, 16.697], [-10.321, -1.143, 16.839], [-1.86, -0.071, 16.847], [-7.378, -0.562, 17.056], [-7.383, -5.896, 17.098], [-11.675, -3.734, 17.187], [-3.112, -2.676, 17.233], [-8.716, -3.218, 17.405], [-4.516, -0.032, 17.392], [-8.687, 2.105, 17.488], [-4.478, -5.338, 17.486], [-9.684, -5.148, 18.979], [-5.41, -7.251, 19.123], [-9.662, 0.222, 19.153], [-5.422, -1.953, 19.018], [-10.966, -2.419, 19.494], [-6.727, -4.502, 19.456], [-2.479, -1.358, 19.486], [-6.709, 0.786, 19.458], [-8.022, 3.434, 19.795], [-3.794, 1.337, 19.745], [-3.801, -3.99, 19.788], [-8.038, -1.858, 19.736], [-9.022, -3.772, 21.353], [-4.756, -5.887, 21.406], [-8.978, 1.585, 21.496], [-4.768, -0.598, 21.346], [-10.324, -1.091, 21.764], [-6.077, -3.21, 21.674], [-1.823, -0.016, 21.716], [-6.055, 2.066, 21.622], [-11.628, -3.719, 22.085], [-7.38, -5.789, 22.066], [-3.117, -2.613, 22.075], [-7.385, -0.518, 22.06]]}}, {"contact_face": "(11-20)", "contact_strains_percent": [5.2, 3.2], "area_angstrom2": 72.2, "formula": "As18Au36In36Nb19P19", "electron_barrier_eV": 0.01, "hole_barrier_eV": 0.74, "interface_energy_J_per_m2": 0.84, "rough_electron_barriers_at_the_semiconductors_upper_and_lower_faces_from_the_field_in_its_middle_eV": [-0.16, 0.17], "k_mesh": [4, 4, 1], "largest_force_eV_per_angstrom": 0.079, "relaxation_settled": true, "thickest_mixed_layer_angstrom": 0.5, "contact_atoms": 55, "contact_atoms_over_3.6_angstrom_from_the_semiconductors": 35, "structure_from_the_learned_potential": {"lattice_angstrom": [[8.495, 0.0, 0.0], [0.0, 8.496, 0.0], [-0.605, -2.219, 40.425]], "species": ["Nb", "Au", "Au", "Nb", "Nb", "Au", "Au", "Au", "Au", "Au", "Au", "Nb", "Nb", "Nb", "Au", "Au", "Au", "Au", "P", "P", "P", "In", "In", "In", "In", "As", "As", "As", "As", "In", "In", "In", "In", "P", "P", "P", "P", "In", "In", "In", "In", "As", "As", "As", "As", "In", "In", "In", "In", "P", "P", "P", "P", "In", "In", "In", "In", "As", "As", "As", "As", "In", "In", "In", "In", "P", "P", "P", "P", "In", "In", "In", "In", "As", "As", "As", "As", "In", "In", "In", "In", "P", "P", "P", "P", "In", "In", "In", "In", "Nb", "As", "As", "Au", "Au", "Au", "Nb", "Au", "Au", "Au", "Nb", "Nb", "Au", "Au", "Nb", "Au", "Nb", "Au", "Nb", "Au", "Au", "Nb", "Nb", "Nb", "Au", "Au", "Au", "Au", "Au", "Au", "Nb", "Nb", "Nb", "Au", "Au", "Au", "Au", "Au", "Au"], "cartesian_positions_angstrom": [[5.841, 1.572, -17.392], [0.112, 6.885, -17.368], [0.29, 4.027, -17.362], [5.772, 7.308, -17.231], [6.009, 4.497, -17.22], [3.105, 4.1, -17.361], [0.158, 1.216, -17.301], [2.892, 6.945, -17.262], [3.011, 1.251, -17.354], [4.796, 2.892, -15.237], [6.835, 0.526, -15.074], [1.784, 2.529, -15.211], [1.454, 5.322, -15.188], [1.252, 8.173, -15.145], [7.155, 6.219, -15.033], [4.394, 5.87, -15.196], [7.552, 3.428, -14.944], [3.939, 0.2, -14.899], [3.12, 4.064, -13.874], [0.22, 1.503, -13.606], [0.506, 6.635, -13.319], [4.202, 7.818, -12.35], [0.091, 4.168, -12.321], [4.232, 5.0, -11.773], [0.059, 8.477, -11.516], [6.469, 4.247, -10.634], [6.172, 8.495, -10.558], [2.047, 4.256, -10.471], [2.379, 8.516, -10.428], [6.391, 6.369, -8.976], [6.354, 2.142, -8.996], [2.102, 6.386, -8.914], [2.139, 2.152, -8.922], [8.495, 6.372, -7.501], [8.495, 2.124, -7.501], [4.247, 6.372, -7.501], [4.247, 2.124, -7.501], [0.0, 0.0, -6.048], [8.495, 4.248, -6.048], [4.247, 0.0, -6.048], [4.247, 4.248, -6.048], [6.371, 8.496, -4.501], [6.371, 4.248, -4.501], [2.124, 8.496, -4.501], [2.124, 4.248, -4.501], [6.371, 6.372, -2.952], [6.371, 2.124, -2.952], [2.124, 6.372, -2.952], [2.124, 2.124, -2.952], [8.495, 6.372, -1.5], [8.495, 2.124, -1.5], [4.247, 6.372, -1.5], [4.247, 2.124, -1.5], [0.0, 0.0, -0.047], [8.495, 4.248, -0.047], [4.247, 0.0, -0.047], [4.247, 4.248, -0.047], [6.371, 8.496, 1.5], [6.371, 4.248, 1.5], [2.124, 8.496, 1.5], [2.124, 4.248, 1.5], [6.371, 6.372, 3.048], [6.371, 2.124, 3.048], [2.124, 6.372, 3.048], [2.124, 2.124, 3.048], [8.495, 6.372, 4.501], [8.495, 2.124, 4.501], [4.247, 6.372, 4.501], [4.247, 2.124, 4.501], [0.0, 0.0, 5.954], [8.495, 4.248, 5.954], [4.247, 0.0, 5.954], [4.247, 4.248, 5.954], [6.371, 8.496, 7.501], [6.371, 4.248, 7.501], [2.124, 8.496, 7.501], [2.124, 4.248, 7.501], [6.378, 6.37, 8.985], [6.388, 2.122, 9.133], [1.99, 6.377, 9.037], [2.132, 2.121, 8.985], [4.166, 2.135, 10.493], [0.113, 2.061, 10.506], [4.246, 6.456, 10.501], [8.377, 6.339, 10.667], [3.68, 0.131, 12.104], [0.601, 4.161, 11.95], [0.742, -0.039, 12.0], [3.634, 4.253, 11.903], [6.014, 6.394, 12.294], [6.512, 0.43, 12.8], [6.304, 3.824, 12.69], [2.765, 1.629, 14.51], [2.272, 4.403, 14.303], [2.37, 7.244, 14.466], [5.52, 2.163, 14.545], [8.055, 7.44, 14.567], [7.976, 4.64, 14.583], [8.415, 1.791, 14.567], [5.096, 7.827, 14.681], [5.005, 5.114, 14.578], [6.622, 3.476, 16.747], [3.914, 0.668, 16.845], [1.01, 3.228, 16.654], [6.73, 0.658, 16.703], [1.099, 8.871, 16.676], [3.812, 3.491, 16.658], [0.974, 6.046, 16.626], [3.766, 6.328, 16.802], [6.583, 6.304, 16.704], [5.276, 7.733, 18.848], [5.282, 2.096, 18.844], [5.216, 4.888, 18.834], [2.38, 7.578, 18.887], [2.422, 1.933, 18.86], [2.376, 4.735, 18.846], [8.105, 7.563, 18.802], [8.148, 1.902, 18.833], [8.092, 4.738, 18.818], [1.043, 8.953, 20.975], [1.014, 3.302, 20.98], [0.973, 6.117, 20.976], [6.63, 6.298, 20.944], [6.698, 0.645, 20.956], [6.641, 3.474, 20.939], [3.838, 6.316, 20.959], [3.91, 0.681, 20.94], [3.861, 3.509, 21.028]]}, "structure_relaxed_in_r2scan": {"lattice_angstrom": [[8.495, 0.0, 0.0], [0.0, 8.496, 0.0], [-0.69, -2.421, 40.889]], "species": ["Nb", "Au", "Au", "Nb", "Nb", "Au", "Au", "Au", "Au", "Au", "Au", "Nb", "Nb", "Nb", "Au", "Au", "Au", "Au", "P", "P", "P", "In", "In", "In", "In", "As", "As", "As", "As", "In", "In", "In", "In", "P", "P", "P", "P", "In", "In", "In", "In", "As", "As", "As", "As", "In", "In", "In", "In", "P", "P", "P", "P", "In", "In", "In", "In", "As", "As", "As", "As", "In", "In", "In", "In", "P", "P", "P", "P", "In", "In", "In", "In", "As", "As", "As", "As", "In", "In", "In", "In", "P", "P", "P", "P", "In", "In", "In", "In", "Nb", "As", "As", "Au", "Au", "Au", "Nb", "Au", "Au", "Au", "Nb", "Nb", "Au", "Au", "Nb", "Au", "Nb", "Au", "Nb", "Au", "Au", "Nb", "Nb", "Nb", "Au", "Au", "Au", "Au", "Au", "Au", "Nb", "Nb", "Nb", "Au", "Au", "Au", "Au", "Au", "Au"], "cartesian_positions_angstrom": [[5.932, 1.872, -17.492], [0.163, 6.555, -17.441], [0.337, 3.714, -17.417], [5.857, 7.583, -17.323], [6.144, 4.783, -17.283], [3.111, 3.796, -17.384], [0.22, 0.907, -17.431], [2.923, 6.634, -17.398], [3.029, 0.96, -17.385], [4.911, 3.125, -15.236], [6.978, 0.688, -15.18], [1.831, 2.354, -15.179], [1.468, 5.25, -15.24], [1.436, 8.04, -15.294], [7.217, 6.359, -15.051], [4.466, 6.042, -15.234], [7.613, 3.498, -14.945], [4.142, 0.373, -14.939], [3.124, 4.031, -13.914], [0.307, 1.37, -13.632], [0.573, 6.674, -13.388], [4.183, 7.852, -12.446], [0.053, 4.217, -12.367], [4.218, 5.071, -11.794], [0.051, 8.423, -11.491], [6.441, 4.232, -10.639], [6.152, 8.485, -10.561], [2.033, 4.246, -10.514], [2.399, 8.509, -10.443], [6.388, 6.352, -8.991], [6.358, 2.128, -9.002], [2.104, 6.368, -8.938], [2.137, 2.15, -8.941], [8.495, 6.372, -7.501], [8.495, 2.124, -7.501], [4.247, 6.372, -7.501], [4.247, 2.124, -7.501], [0.0, 0.0, -6.048], [8.495, 4.248, -6.048], [4.247, 0.0, -6.048], [4.247, 4.248, -6.048], [6.371, 8.496, -4.501], [6.371, 4.248, -4.501], [2.124, 8.496, -4.501], [2.124, 4.248, -4.501], [6.371, 6.372, -2.952], [6.371, 2.124, -2.952], [2.124, 6.372, -2.952], [2.124, 2.124, -2.952], [8.495, 6.372, -1.5], [8.495, 2.124, -1.5], [4.247, 6.372, -1.5], [4.247, 2.124, -1.5], [0.0, 0.0, -0.047], [8.495, 4.248, -0.047], [4.247, 0.0, -0.047], [4.247, 4.248, -0.047], [6.371, 8.496, 1.5], [6.371, 4.248, 1.5], [2.124, 8.496, 1.5], [2.124, 4.248, 1.5], [6.371, 6.372, 3.048], [6.371, 2.124, 3.048], [2.124, 6.372, 3.048], [2.124, 2.124, 3.048], [8.495, 6.372, 4.501], [8.495, 2.124, 4.501], [4.247, 6.372, 4.501], [4.247, 2.124, 4.501], [0.0, 0.0, 5.954], [8.495, 4.248, 5.954], [4.247, 0.0, 5.954], [4.247, 4.248, 5.954], [6.371, 8.496, 7.501], [6.371, 4.248, 7.501], [2.124, 8.496, 7.501], [2.124, 4.248, 7.501], [6.424, 6.37, 9.032], [6.42, 2.124, 9.14], [1.946, 6.383, 9.048], [2.166, 2.122, 9.004], [4.21, 2.142, 10.494], [0.133, 2.051, 10.488], [4.202, 6.465, 10.474], [8.42, 6.346, 10.746], [3.6, 0.097, 12.063], [0.657, 4.103, 11.983], [0.686, 0.019, 12.122], [3.71, 4.272, 11.918], [5.934, 6.558, 12.288], [6.406, 0.615, 12.8], [6.394, 3.997, 12.765], [2.528, 1.124, 14.419], [2.473, 3.928, 14.302], [2.369, 6.763, 14.465], [5.305, 2.326, 14.554], [8.055, 6.828, 14.567], [8.203, 3.995, 14.62], [8.244, 1.161, 14.6], [5.048, 8.013, 14.706], [5.088, 5.358, 14.588], [6.524, 3.798, 16.755], [3.803, 1.067, 16.828], [1.083, 2.543, 16.724], [6.575, 0.975, 16.77], [1.015, 8.255, 16.795], [3.752, 3.853, 16.742], [0.994, 5.461, 16.723], [3.734, 6.681, 16.85], [6.504, 6.625, 16.803], [5.169, 8.091, 19.007], [5.209, 2.414, 19.012], [5.182, 5.224, 19.004], [2.294, 6.86, 19.095], [2.344, 1.193, 19.091], [2.345, 4.032, 19.057], [8.082, 6.868, 18.976], [8.117, 1.212, 18.977], [8.102, 4.035, 18.955], [0.96, 8.34, 21.267], [0.931, 2.697, 21.262], [0.924, 5.491, 21.238], [6.563, 6.637, 21.193], [6.632, 0.982, 21.232], [6.545, 3.819, 21.19], [3.834, 6.609, 21.286], [3.907, 0.964, 21.29], [3.821, 3.77, 21.33]]}}, {"contact_face": "(11-20)", "contact_strains_percent": [-0.2, -2.1], "area_angstrom2": 108.3, "formula": "As27Au59In54Nb30P30", "electron_barrier_eV": -0.05, "hole_barrier_eV": 0.8, "interface_energy_J_per_m2": 1.01, "rough_electron_barriers_at_the_semiconductors_upper_and_lower_faces_from_the_field_in_its_middle_eV": [-0.18, 0.08], "k_mesh": [4, 2, 1], "largest_force_eV_per_angstrom": 0.045, "relaxation_settled": true, "thickest_mixed_layer_angstrom": 2.1, "contact_atoms": 89, "contact_atoms_over_3.6_angstrom_from_the_semiconductors": 52, "structure_from_the_learned_potential": {"lattice_angstrom": [[-8.495, 0.0, 0.0], [-4.247, -12.744, 0.0], [4.752, 4.837, 41.809]], "species": ["Nb", "Au", "Nb", "Nb", "Au", "Au", "Au", "Au", "Nb", "Au", "Au", "Au", "Au", "Au", "Nb", "P", "P", "Nb", "P", "Au", "Au", "Nb", "Au", "Au", "Nb", "Au", "Au", "Nb", "Au", "Au", "P", "Au", "P", "P", "In", "In", "In", "In", "In", "In", "As", "As", "As", "As", "As", "As", "In", "In", "In", "In", "In", "In", "P", "P", "P", "P", "P", "P", "In", "In", "In", "In", "In", "In", "As", "As", "As", "As", "As", "As", "In", "In", "In", "In", "In", "In", "P", "P", "P", "P", "P", "P", "In", "In", "In", "In", "In", "In", "As", "As", "As", "As", "As", "As", "In", "In", "In", "In", "In", "In", "P", "P", "P", "P", "P", "P", "In", "In", "In", "In", "In", "In", "As", "As", "As", "As", "As", "As", "In", "In", "In", "In", "In", "In", "P", "P", "P", "P", "P", "P", "In", "In", "In", "In", "In", "In", "Nb", "As", "As", "As", "Au", "Au", "Au", "Au", "Au", "Au", "Au", "Au", "Nb", "Au", "Nb", "Nb", "Nb", "Au", "Nb", "Au", "Nb", "Au", "Au", "Nb", "Au", "Au", "Au", "Au", "Au", "Nb", "Au", "Au", "Nb", "Nb", "Nb", "Nb", "Nb", "Nb", "Nb", "Au", "Au", "Au", "Au", "Au", "Au", "Au", "Au", "Au", "Au", "Nb", "Nb", "Nb", "Nb", "Nb", "Au", "Au", "Au", "Au", "Au", "Au", "Au", "Au", "Au", "Au"], "cartesian_positions_angstrom": [[-10.486, -6.726, -17.855], [-6.289, -4.156, -17.937], [-3.694, -9.418, -17.7], [-3.3, -4.214, -17.707], [-7.673, -1.599, -17.715], [-6.436, -9.36, -17.666], [-7.621, -6.764, -17.68], [-4.961, -11.919, -17.655], [-10.459, -11.784, -17.443], [-9.245, -9.256, -17.378], [-8.987, -4.174, -17.598], [-4.795, -6.849, -17.41], [-7.76, -11.789, -17.186], [-2.044, -1.722, -17.297], [-4.835, -1.716, -17.139], [-4.961, -4.02, -15.898], [-2.247, -5.515, -15.696], [-11.073, -8.173, -15.608], [-6.613, -0.533, -15.597], [-12.063, -10.884, -15.31], [-5.391, -8.519, -15.119], [-4.197, -0.374, -14.917], [-8.296, -7.75, -14.991], [-1.458, -0.291, -14.949], [-2.886, -2.976, -14.907], [-6.327, -5.836, -14.997], [-8.743, -4.654, -14.651], [-6.405, -2.636, -14.574], [-9.496, -10.345, -14.418], [-3.632, -6.32, -13.816], [-8.902, -2.291, -13.752], [-6.981, -10.763, -13.658], [-4.656, -10.633, -13.231], [-4.492, -2.109, -13.133], [-8.436, -8.542, -12.388], [-4.163, -4.499, -11.974], [-8.561, -12.436, -11.988], [-4.207, -8.319, -12.106], [-0.139, -0.158, -12.014], [-8.461, -4.152, -11.926], [-10.508, -8.513, -10.632], [-6.4, -8.436, -10.612], [-10.707, -12.717, -10.514], [-6.308, -4.261, -10.471], [-2.219, -0.011, -10.423], [-2.081, -4.278, -10.402], [-10.63, -10.58, -8.964], [-2.101, -6.46, -8.949], [-6.364, -10.556, -8.977], [-6.39, -6.413, -8.94], [-6.357, -2.088, -8.952], [-2.134, -2.12, -8.904], [-8.495, -10.62, -7.501], [-8.495, -6.372, -7.501], [-4.247, -10.62, -7.501], [-4.247, -6.372, -7.501], [-4.247, -2.124, -7.501], [-8.495, -2.124, -7.501], [-8.495, -8.496, -6.048], [-8.495, -4.248, -6.048], [-4.247, -8.496, -6.048], [-4.247, -4.248, -6.048], [-4.247, 0.0, -6.048], [0.0, 0.0, -6.048], [-10.618, -8.496, -4.501], [-2.124, -4.248, -4.501], [-6.371, -8.496, -4.501], [-6.371, -4.248, -4.501], [-6.371, 0.0, -4.501], [-2.124, 0.0, -4.501], [-10.618, -10.62, -2.952], [-2.124, -6.372, -2.952], [-6.371, -10.62, -2.952], [-6.371, -6.372, -2.952], [-6.371, -2.124, -2.952], [-2.124, -2.124, -2.952], [-8.495, -10.62, -1.5], [-8.495, -6.372, -1.5], [-4.247, -10.62, -1.5], [-4.247, -6.372, -1.5], [-4.247, -2.124, -1.5], [-8.495, -2.124, -1.5], [-8.495, -8.496, -0.047], [-8.495, -4.248, -0.047], [-4.247, -8.496, -0.047], [-4.247, -4.248, -0.047], [-4.247, 0.0, -0.047], [0.0, 0.0, -0.047], [-10.618, -8.496, 1.5], [-2.124, -4.248, 1.5], [-6.371, -8.496, 1.5], [-6.371, -4.248, 1.5], [-6.371, 0.0, 1.5], [-2.124, 0.0, 1.5], [-10.618, -10.62, 3.048], [-2.124, -6.372, 3.048], [-6.371, -10.62, 3.048], [-6.371, -6.372, 3.048], [-6.371, -2.124, 3.048], [-2.124, -2.124, 3.048], [-8.495, -10.62, 4.501], [-8.495, -6.372, 4.501], [-4.247, -10.62, 4.501], [-4.247, -6.372, 4.501], [-4.247, -2.124, 4.501], [-8.495, -2.124, 4.501], [-8.495, -8.496, 5.954], [-8.495, -4.248, 5.954], [-4.247, -8.496, 5.954], [-4.247, -4.248, 5.954], [-4.247, 0.0, 5.954], [0.0, 0.0, 5.954], [-10.618, -8.496, 7.501], [-2.124, -4.248, 7.501], [-6.371, -8.496, 7.501], [-6.371, -4.248, 7.501], [-6.371, 0.0, 7.501], [-2.124, 0.0, 7.501], [-10.59, -10.612, 9.001], [-2.163, -6.406, 9.058], [-6.437, -10.612, 9.055], [-6.446, -6.338, 9.031], [-6.328, -2.126, 9.106], [-2.048, -2.139, 8.974], [-4.336, -6.467, 10.451], [-4.096, -2.144, 10.445], [-8.538, -6.371, 10.505], [-8.519, -2.107, 10.503], [-4.212, -10.623, 10.624], [-8.573, -10.583, 10.699], [-4.025, -4.317, 11.81], [-3.264, -0.057, 11.855], [-8.956, -4.235, 11.921], [-8.077, -8.388, 12.11], [-4.956, -8.451, 12.083], [-0.342, -0.117, 12.14], [-10.79, -10.684, 12.265], [-5.898, -0.392, 12.753], [-6.436, -3.773, 12.929], [-10.835, -8.16, 12.989], [-6.618, -6.362, 13.875], [-2.357, -4.854, 13.861], [-6.353, -8.981, 14.57], [-5.56, -11.616, 14.586], [-8.201, -12.457, 14.58], [-3.073, -2.289, 14.614], [-9.034, -9.842, 14.67], [-8.911, -1.496, 14.675], [-4.0, -7.024, 14.828], [-9.277, -7.0, 14.853], [-11.219, -12.044, 14.827], [-6.04, -1.935, 14.825], [-3.499, -9.59, 14.865], [-8.341, -4.212, 14.821], [-4.944, -4.418, 14.897], [-5.97, -6.149, 16.888], [-7.254, -10.772, 16.899], [-3.283, -5.258, 16.984], [-10.978, -7.804, 17.064], [-2.178, -0.593, 16.954], [-6.83, -3.624, 17.045], [-5.111, -0.17, 17.009], [-5.119, -8.654, 17.094], [-4.333, -11.24, 17.098], [-10.235, -10.374, 17.089], [-1.298, -3.116, 17.059], [-4.262, -2.736, 17.065], [-7.668, -1.05, 17.09], [-8.053, -8.255, 17.129], [-8.919, -5.682, 17.242], [-5.096, -4.401, 19.424], [-5.943, -1.845, 19.379], [-4.243, -6.965, 19.534], [-3.403, -9.506, 19.485], [-11.073, -12.051, 19.43], [-8.092, -3.978, 19.4], [-8.908, -1.418, 19.427], [-7.162, -6.518, 19.356], [-6.309, -9.06, 19.506], [-5.555, -11.624, 19.43], [-2.171, -4.85, 19.457], [-2.957, -2.287, 19.341], [-9.776, -7.384, 19.488], [-8.9, -9.922, 19.399], [-8.098, -12.487, 19.34], [-1.263, -3.087, 21.72], [-2.184, -0.642, 21.587], [-8.863, -5.634, 21.743], [-8.051, -8.263, 21.677], [-7.266, -10.839, 21.667], [-4.163, -2.733, 21.728], [-5.118, -0.194, 21.712], [-3.347, -5.307, 21.897], [-10.961, -7.839, 21.944], [-10.116, -10.37, 21.828], [-6.796, -3.47, 21.695], [-7.754, -0.97, 21.854], [-6.049, -6.06, 21.815], [-5.187, -8.6, 22.04], [-4.252, -11.113, 21.777]]}, "structure_relaxed_in_r2scan": {"lattice_angstrom": [[-8.495, 0.0, 0.0], [-4.247, -12.744, 0.0], [5.033, 4.804, 41.816]], "species": ["Nb", "Au", "Nb", "Nb", "Au", "Au", "Au", "Au", "Nb", "Au", "Au", "Au", "Au", "Au", "Nb", "P", "P", "Nb", "P", "Au", "Au", "Nb", "Au", "Au", "Nb", "Au", "Au", "Nb", "Au", "Au", "P", "Au", "P", "P", "In", "In", "In", "In", "In", "In", "As", "As", "As", "As", "As", "As", "In", "In", "In", "In", "In", "In", "P", "P", "P", "P", "P", "P", "In", "In", "In", "In", "In", "In", "As", "As", "As", "As", "As", "As", "In", "In", "In", "In", "In", "In", "P", "P", "P", "P", "P", "P", "In", "In", "In", "In", "In", "In", "As", "As", "As", "As", "As", "As", "In", "In", "In", "In", "In", "In", "P", "P", "P", "P", "P", "P", "In", "In", "In", "In", "In", "In", "As", "As", "As", "As", "As", "As", "In", "In", "In", "In", "In", "In", "P", "P", "P", "P", "P", "P", "In", "In", "In", "In", "In", "In", "Nb", "As", "As", "As", "Au", "Au", "Au", "Au", "Au", "Au", "Au", "Au", "Nb", "Au", "Nb", "Nb", "Nb", "Au", "Nb", "Au", "Nb", "Au", "Au", "Nb", "Au", "Au", "Au", "Au", "Au", "Nb", "Au", "Au", "Nb", "Nb", "Nb", "Nb", "Nb", "Nb", "Nb", "Au", "Au", "Au", "Au", "Au", "Au", "Au", "Au", "Au", "Au", "Nb", "Nb", "Nb", "Nb", "Nb", "Au", "Au", "Au", "Au", "Au", "Au", "Au", "Au", "Au", "Au"], "cartesian_positions_angstrom": [[-10.683, -6.758, -17.892], [-6.46, -4.142, -17.909], [-3.756, -9.338, -17.637], [-3.452, -4.19, -17.749], [-7.792, -1.517, -17.757], [-6.522, -9.324, -17.744], [-7.814, -6.774, -17.759], [-5.102, -11.844, -17.65], [-10.599, -11.699, -17.492], [-9.304, -9.219, -17.406], [-9.142, -4.131, -17.669], [-4.995, -6.8, -17.476], [-7.882, -11.734, -17.327], [-2.151, -1.643, -17.385], [-4.952, -1.724, -17.222], [-5.092, -3.986, -15.926], [-2.382, -5.485, -15.748], [-11.074, -8.156, -15.568], [-6.628, -0.502, -15.65], [-12.162, -10.858, -15.28], [-5.425, -8.489, -15.18], [-4.166, -0.435, -15.039], [-8.348, -7.735, -14.981], [-1.399, -0.36, -15.012], [-2.918, -3.033, -14.99], [-6.39, -5.804, -14.965], [-8.832, -4.689, -14.792], [-6.46, -2.571, -14.564], [-9.465, -10.443, -14.688], [-3.75, -6.296, -13.863], [-8.918, -2.281, -13.716], [-6.988, -10.72, -13.799], [-4.71, -10.567, -13.175], [-4.478, -2.137, -13.2], [-8.502, -8.616, -12.42], [-4.071, -4.469, -11.969], [-8.511, -12.44, -12.113], [-4.274, -8.26, -12.068], [-0.125, -0.117, -12.029], [-8.362, -4.229, -12.031], [-10.548, -8.503, -10.625], [-6.474, -8.436, -10.591], [-10.652, -12.715, -10.566], [-6.254, -4.264, -10.476], [-2.222, -0.02, -10.445], [-1.968, -4.287, -10.424], [-10.633, -10.589, -8.986], [-2.098, -6.45, -8.955], [-6.365, -10.564, -8.99], [-6.393, -6.398, -8.946], [-6.359, -2.089, -8.976], [-2.13, -2.136, -8.923], [-8.495, -10.62, -7.501], [-8.495, -6.372, -7.501], [-4.247, -10.62, -7.501], [-4.247, -6.372, -7.501], [-4.247, -2.124, -7.501], [-8.495, -2.124, -7.501], [-8.495, -8.496, -6.048], [-8.495, -4.248, -6.048], [-4.247, -8.496, -6.048], [-4.247, -4.248, -6.048], [-4.247, 0.0, -6.048], [0.0, 0.0, -6.048], [-10.618, -8.496, -4.501], [-2.124, -4.248, -4.501], [-6.371, -8.496, -4.501], [-6.371, -4.248, -4.501], [-6.371, 0.0, -4.501], [-2.124, 0.0, -4.501], [-10.618, -10.62, -2.952], [-2.124, -6.372, -2.952], [-6.371, -10.62, -2.952], [-6.371, -6.372, -2.952], [-6.371, -2.124, -2.952], [-2.124, -2.124, -2.952], [-8.495, -10.62, -1.5], [-8.495, -6.372, -1.5], [-4.247, -10.62, -1.5], [-4.247, -6.372, -1.5], [-4.247, -2.124, -1.5], [-8.495, -2.124, -1.5], [-8.495, -8.496, -0.047], [-8.495, -4.248, -0.047], [-4.247, -8.496, -0.047], [-4.247, -4.248, -0.047], [-4.247, 0.0, -0.047], [0.0, 0.0, -0.047], [-10.618, -8.496, 1.5], [-2.124, -4.248, 1.5], [-6.371, -8.496, 1.5], [-6.371, -4.248, 1.5], [-6.371, 0.0, 1.5], [-2.124, 0.0, 1.5], [-10.618, -10.62, 3.048], [-2.124, -6.372, 3.048], [-6.371, -10.62, 3.048], [-6.371, -6.372, 3.048], [-6.371, -2.124, 3.048], [-2.124, -2.124, 3.048], [-8.495, -10.62, 4.501], [-8.495, -6.372, 4.501], [-4.247, -10.62, 4.501], [-4.247, -6.372, 4.501], [-4.247, -2.124, 4.501], [-8.495, -2.124, 4.501], [-8.495, -8.496, 5.954], [-8.495, -4.248, 5.954], [-4.247, -8.496, 5.954], [-4.247, -4.248, 5.954], [-4.247, 0.0, 5.954], [0.0, 0.0, 5.954], [-10.618, -8.496, 7.501], [-2.124, -4.248, 7.501], [-6.371, -8.496, 7.501], [-6.371, -4.248, 7.501], [-6.371, 0.0, 7.501], [-2.124, 0.0, 7.501], [-10.565, -10.612, 9.011], [-2.183, -6.41, 9.082], [-6.391, -10.61, 9.06], [-6.485, -6.329, 9.043], [-6.296, -2.139, 9.133], [-2.026, -2.136, 8.993], [-4.372, -6.426, 10.453], [-4.066, -2.184, 10.478], [-8.565, -6.397, 10.557], [-8.496, -2.089, 10.522], [-4.198, -10.603, 10.626], [-8.53, -10.537, 10.668], [-3.956, -4.346, 11.915], [-3.182, -0.043, 11.841], [-8.904, -4.243, 11.951], [-8.135, -8.38, 12.248], [-5.138, -8.446, 12.008], [-0.299, -0.059, 12.179], [-10.697, -10.628, 12.202], [-5.796, -0.344, 12.733], [-6.389, -3.63, 12.873], [-11.044, -8.097, 12.859], [-6.913, -6.434, 14.48], [-2.293, -4.847, 14.042], [-6.302, -9.038, 14.491], [-5.525, -11.599, 14.63], [-8.119, -12.468, 14.566], [-3.02, -2.288, 14.629], [-8.972, -9.9, 14.598], [-8.895, -1.422, 14.659], [-4.104, -6.997, 14.789], [-9.532, -7.209, 14.764], [-11.18, -12.016, 14.778], [-5.984, -1.875, 14.811], [-3.431, -9.568, 14.838], [-8.227, -4.065, 14.721], [-4.992, -4.387, 14.855], [-5.847, -6.107, 17.042], [-7.219, -10.782, 16.925], [-3.227, -5.208, 16.897], [-11.021, -7.791, 17.043], [-2.135, -0.598, 16.975], [-6.813, -3.599, 17.017], [-5.088, -0.131, 16.991], [-5.13, -8.674, 17.032], [-4.277, -11.221, 17.089], [-10.183, -10.336, 17.034], [-1.26, -3.097, 16.983], [-4.251, -2.697, 17.048], [-7.64, -1.025, 17.071], [-8.024, -8.223, 17.041], [-8.896, -5.673, 17.09], [-5.087, -4.401, 19.382], [-5.929, -1.841, 19.366], [-4.254, -6.95, 19.458], [-3.387, -9.521, 19.435], [-11.033, -12.045, 19.412], [-8.085, -3.964, 19.352], [-8.885, -1.398, 19.408], [-7.2, -6.512, 19.354], [-6.314, -9.047, 19.458], [-5.533, -11.603, 19.407], [-2.16, -4.866, 19.388], [-2.925, -2.293, 19.318], [-9.78, -7.398, 19.419], [-8.894, -9.928, 19.368], [-8.076, -12.491, 19.328], [-1.239, -3.104, 21.659], [-2.168, -0.617, 21.598], [-8.868, -5.639, 21.659], [-8.052, -8.229, 21.651], [-7.246, -10.822, 21.674], [-4.166, -2.703, 21.672], [-5.105, -0.155, 21.694], [-3.359, -5.265, 21.824], [-10.973, -7.806, 21.858], [-10.132, -10.34, 21.789], [-6.791, -3.506, 21.677], [-7.713, -0.989, 21.823], [-6.045, -6.08, 21.79], [-5.142, -8.615, 21.96], [-4.239, -11.143, 21.764]]}}, {"contact_face": "(10-11)", "contact_strains_percent": [1.7, -6.4], "area_angstrom2": 108.3, "formula": "As31Au57In60Nb25P30", "electron_barrier_eV": 0.0, "hole_barrier_eV": 0.75, "interface_energy_J_per_m2": 0.89, "rough_electron_barriers_at_the_semiconductors_upper_and_lower_faces_from_the_field_in_its_middle_eV": [-0.08, 0.09], "k_mesh": [4, 2, 1], "largest_force_eV_per_angstrom": 0.104, "relaxation_settled": true, "thickest_mixed_layer_angstrom": 0.9, "contact_atoms": 82, "contact_atoms_over_3.6_angstrom_from_the_semiconductors": 47, "structure_from_the_learned_potential": {"lattice_angstrom": [[4.247, 8.496, 0.0], [-8.495, 8.496, 0.0], [5.33, -0.617, 43.306]], "species": ["Au", "Au", "Au", "Au", "Au", "Nb", "Nb", "Nb", "Nb", "Nb", "Au", "Au", "Au", "Au", "Au", "P", "Au", "Au", "Au", "P", "P", "P", "Au", "P", "In", "In", "In", "In", "In", "In", "As", "As", "As", "As", "As", "As", "In", "In", "In", "In", "In", "In", "P", "P", "P", "P", "P", "P", "In", "In", "In", "In", "In", "In", "As", "As", "As", "As", "As", "As", "In", "In", "In", "In", "In", "In", "P", "P", "P", "P", "P", "P", "In", "In", "In", "In", "In", "In", "As", "As", "As", "As", "As", "As", "In", "In", "In", "In", "In", "In", "P", "P", "P", "P", "P", "P", "In", "In", "In", "In", "In", "In", "As", "As", "As", "As", "As", "As", "In", "In", "In", "In", "In", "In", "P", "P", "P", "P", "P", "P", "In", "In", "In", "In", "In", "In", "As", "As", "As", "As", "As", "As", "In", "In", "In", "In", "In", "In", "Au", "Au", "Au", "As", "P", "Au", "Au", "Au", "Au", "Au", "Nb", "Nb", "Nb", "Nb", "Nb", "Au", "Au", "Au", "Au", "Au", "Au", "Au", "Au", "Au", "Au", "Nb", "Nb", "Nb", "Nb", "Nb", "Au", "Au", "Au", "Au", "Au", "Au", "Au", "Au", "Au", "Au", "Nb", "Nb", "Nb", "Nb", "Nb", "Au", "Au", "Au", "Au", "Au", "Au", "Au", "Au", "Au", "Au", "Nb", "Nb", "Nb", "Nb", "Nb", "Au", "Au", "Au", "Au", "Au"], "cartesian_positions_angstrom": [[1.921, 10.61, -16.539], [-2.338, 7.498, -16.237], [-6.753, 9.174, -16.398], [1.88, 5.707, -16.219], [-2.242, 12.744, -16.187], [-3.668, 15.175, -15.952], [-3.453, 10.156, -15.81], [0.617, 3.129, -15.86], [-3.547, 4.913, -15.812], [0.463, 8.132, -15.518], [-4.895, 7.65, -15.26], [-0.52, 10.898, -15.328], [-4.749, 12.557, -15.146], [-0.733, 5.555, -15.186], [3.573, 9.032, -14.857], [-1.738, 8.984, -14.42], [-1.718, 3.294, -14.058], [-5.433, 10.233, -13.85], [3.143, 6.469, -13.632], [-4.483, 5.92, -13.58], [0.743, 6.592, -13.426], [0.61, 2.227, -13.487], [-2.651, 14.542, -13.484], [0.555, 10.779, -13.194], [-4.095, 8.343, -12.395], [-4.482, 12.506, -12.335], [-8.373, 8.431, -12.098], [-0.068, 4.43, -12.046], [0.147, 8.589, -11.905], [-0.164, 12.665, -11.688], [-6.195, 8.434, -10.615], [-2.122, 8.512, -10.588], [2.086, 4.235, -10.514], [-2.443, 12.711, -10.499], [-2.133, 4.362, -10.402], [2.302, 8.54, -10.421], [-2.151, 10.598, -8.951], [-2.149, 14.882, -8.968], [-6.373, 10.559, -8.992], [2.143, 6.367, -8.946], [2.148, 10.674, -8.914], [-2.122, 6.481, -8.905], [0.0, 10.62, -7.501], [-4.247, 6.372, -7.501], [-4.247, 10.62, -7.501], [-4.247, 14.868, -7.501], [0.0, 2.124, -7.501], [0.0, 6.372, -7.501], [0.0, 12.744, -6.048], [-4.247, 8.496, -6.048], [-4.247, 12.744, -6.048], [0.0, 0.0, -6.048], [0.0, 4.248, -6.048], [0.0, 8.496, -6.048], [-2.124, 12.744, -4.501], [-6.371, 8.496, -4.501], [-6.371, 12.744, -4.501], [2.124, 8.496, -4.501], [-2.124, 4.248, -4.501], [-2.124, 8.496, -4.501], [-2.124, 10.62, -2.952], [-2.124, 14.868, -2.952], [-6.371, 10.62, -2.952], [2.124, 6.372, -2.952], [2.124, 10.62, -2.952], [-2.124, 6.372, -2.952], [0.0, 10.62, -1.5], [-4.247, 6.372, -1.5], [-4.247, 10.62, -1.5], [-4.247, 14.868, -1.5], [0.0, 2.124, -1.5], [0.0, 6.372, -1.5], [0.0, 12.744, -0.047], [-4.247, 8.496, -0.047], [-4.247, 12.744, -0.047], [0.0, 0.0, -0.047], [0.0, 4.248, -0.047], [0.0, 8.496, -0.047], [-2.124, 12.744, 1.5], [-6.371, 8.496, 1.5], [-6.371, 12.744, 1.5], [2.124, 8.496, 1.5], [-2.124, 4.248, 1.5], [-2.124, 8.496, 1.5], [-2.124, 10.62, 3.048], [-2.124, 14.868, 3.048], [-6.371, 10.62, 3.048], [2.124, 6.372, 3.048], [2.124, 10.62, 3.048], [-2.124, 6.372, 3.048], [0.0, 10.62, 4.501], [-4.247, 6.372, 4.501], [-4.247, 10.62, 4.501], [-4.247, 14.868, 4.501], [0.0, 2.124, 4.501], [0.0, 6.372, 4.501], [0.0, 12.744, 5.954], [-4.247, 8.496, 5.954], [-4.247, 12.744, 5.954], [0.0, 0.0, 5.954], [0.0, 4.248, 5.954], [0.0, 8.496, 5.954], [-2.124, 12.744, 7.501], [-6.371, 8.496, 7.501], [-6.371, 12.744, 7.501], [2.124, 8.496, 7.501], [-2.124, 4.248, 7.501], [-2.124, 8.496, 7.501], [-2.146, 10.618, 9.053], [-2.157, 14.873, 9.061], [-6.373, 10.606, 9.035], [2.127, 6.376, 9.031], [2.125, 10.619, 9.024], [-2.121, 6.381, 9.041], [0.018, 6.405, 10.478], [0.011, 10.615, 10.469], [0.002, 2.112, 10.478], [-4.253, 6.388, 10.5], [-4.282, 10.554, 10.543], [-4.29, 14.87, 10.555], [0.062, 4.262, 11.865], [-4.176, 4.247, 11.887], [0.027, 8.52, 11.944], [-4.298, 12.693, 11.944], [4.172, 8.534, 11.991], [-4.208, 8.44, 12.05], [-2.028, 4.351, 13.418], [-2.092, 12.569, 13.346], [-2.043, 8.484, 13.569], [2.076, 4.303, 13.571], [-6.451, 8.408, 13.548], [2.055, 8.65, 13.658], [-1.567, 6.393, 15.106], [-6.432, 10.559, 15.108], [-2.205, 14.546, 14.968], [-1.795, 10.636, 15.098], [-1.773, 2.516, 15.259], [2.319, 6.501, 15.233], [0.506, 4.355, 15.951], [-3.803, 16.537, 15.87], [0.539, 9.3, 16.021], [-4.038, 5.97, 16.099], [-4.124, 10.722, 16.278], [-4.15, 13.85, 16.946], [-0.176, 11.956, 17.032], [0.094, 1.924, 17.257], [0.192, 6.884, 17.199], [-4.114, 8.582, 17.546], [3.01, 7.841, 18.028], [-5.414, 11.088, 18.278], [-1.186, 9.478, 18.206], [-5.474, 6.01, 18.115], [-1.009, 4.372, 18.28], [-2.568, 12.061, 18.501], [1.967, 5.154, 18.53], [1.782, 10.43, 18.469], [-6.738, 8.529, 18.46], [-2.288, 6.795, 18.47], [0.794, 8.184, 19.696], [0.781, 3.073, 19.908], [-3.687, 14.807, 19.541], [-3.416, 9.919, 19.944], [-3.565, 4.641, 19.565], [-0.498, 10.733, 20.414], [-0.354, 5.654, 20.472], [3.738, 9.034, 20.302], [-4.732, 12.394, 20.554], [-4.637, 7.319, 20.287], [-1.658, 8.109, 20.911], [-1.762, 3.128, 20.96], [2.487, 6.495, 21.012], [-5.98, 9.771, 20.905], [-1.737, 13.371, 20.968], [1.535, 9.422, 22.214], [1.512, 4.358, 22.365], [-7.086, 7.527, 21.929], [-2.658, 11.186, 22.302], [-2.822, 5.926, 22.045], [0.252, 11.963, 22.869], [0.302, 6.888, 22.905], [0.251, 1.77, 22.742], [-3.995, 13.638, 22.923], [-3.915, 8.572, 22.631], [-0.948, 9.358, 23.329], [-1.02, 4.352, 23.359], [3.315, 7.715, 23.368], [-5.212, 11.053, 23.263], [-5.202, 6.14, 23.438], [-1.977, 2.217, 24.688], [2.278, 5.626, 24.744], [-6.28, 8.804, 24.305], [-1.986, 12.435, 24.652], [-2.176, 7.221, 24.509], [-3.309, 4.727, 25.234], [1.053, 8.197, 25.261], [1.0, 3.027, 25.145], [-3.235, 14.892, 25.355], [-3.223, 9.815, 25.069], [-0.249, 10.683, 25.736], [-0.253, 5.686, 25.691], [-0.15, 0.483, 25.658], [-4.507, 12.272, 25.671], [-4.598, 7.384, 25.959]]}, "structure_relaxed_in_r2scan": {"lattice_angstrom": [[4.247, 8.496, 0.0], [-8.495, 8.496, 0.0], [5.255, -0.625, 43.254]], "species": ["Au", "Au", "Au", "Au", "Au", "Nb", "Nb", "Nb", "Nb", "Nb", "Au", "Au", "Au", "Au", "Au", "P", "Au", "Au", "Au", "P", "P", "P", "Au", "P", "In", "In", "In", "In", "In", "In", "As", "As", "As", "As", "As", "As", "In", "In", "In", "In", "In", "In", "P", "P", "P", "P", "P", "P", "In", "In", "In", "In", "In", "In", "As", "As", "As", "As", "As", "As", "In", "In", "In", "In", "In", "In", "P", "P", "P", "P", "P", "P", "In", "In", "In", "In", "In", "In", "As", "As", "As", "As", "As", "As", "In", "In", "In", "In", "In", "In", "P", "P", "P", "P", "P", "P", "In", "In", "In", "In", "In", "In", "As", "As", "As", "As", "As", "As", "In", "In", "In", "In", "In", "In", "P", "P", "P", "P", "P", "P", "In", "In", "In", "In", "In", "In", "As", "As", "As", "As", "As", "As", "In", "In", "In", "In", "In", "In", "Au", "Au", "Au", "As", "P", "Au", "Au", "Au", "Au", "Au", "Nb", "Nb", "Nb", "Nb", "Nb", "Au", "Au", "Au", "Au", "Au", "Au", "Au", "Au", "Au", "Au", "Nb", "Nb", "Nb", "Nb", "Nb", "Au", "Au", "Au", "Au", "Au", "Au", "Au", "Au", "Au", "Au", "Nb", "Nb", "Nb", "Nb", "Nb", "Au", "Au", "Au", "Au", "Au", "Au", "Au", "Au", "Au", "Au", "Nb", "Nb", "Nb", "Nb", "Nb", "Au", "Au", "Au", "Au", "Au"], "cartesian_positions_angstrom": [[1.942, 10.669, -16.451], [-2.297, 7.488, -16.298], [-6.583, 9.212, -16.327], [1.93, 5.772, -16.258], [-2.217, 12.718, -16.224], [-3.614, 15.138, -15.992], [-3.456, 10.108, -15.905], [0.693, 3.156, -15.865], [-3.562, 4.886, -15.799], [0.465, 8.156, -15.619], [-4.796, 7.623, -15.202], [-0.557, 10.855, -15.311], [-4.738, 12.546, -15.276], [-0.67, 5.57, -15.222], [3.674, 9.014, -14.957], [-1.78, 8.945, -14.403], [-1.658, 3.334, -14.019], [-5.394, 10.265, -13.876], [3.133, 6.45, -13.694], [-4.506, 5.872, -13.584], [0.722, 6.61, -13.47], [0.614, 2.21, -13.538], [-2.672, 14.445, -13.513], [0.586, 10.857, -13.209], [-4.166, 8.352, -12.368], [-4.502, 12.467, -12.402], [-8.389, 8.404, -12.166], [-0.043, 4.442, -12.04], [0.107, 8.629, -11.99], [-0.164, 12.673, -11.646], [-6.256, 8.428, -10.601], [-2.132, 8.517, -10.606], [2.105, 4.244, -10.521], [-2.468, 12.707, -10.504], [-2.12, 4.356, -10.39], [2.27, 8.539, -10.478], [-2.152, 10.596, -8.959], [-2.15, 14.865, -8.974], [-6.375, 10.57, -9.003], [2.14, 6.389, -8.967], [2.148, 10.649, -8.934], [-2.122, 6.487, -8.916], [0.0, 10.62, -7.501], [-4.247, 6.372, -7.501], [-4.247, 10.62, -7.501], [-4.247, 14.868, -7.501], [0.0, 2.124, -7.501], [0.0, 6.372, -7.501], [0.0, 12.744, -6.048], [-4.247, 8.496, -6.048], [-4.247, 12.744, -6.048], [0.0, 0.0, -6.048], [0.0, 4.248, -6.048], [0.0, 8.496, -6.048], [-2.124, 12.744, -4.501], [-6.371, 8.496, -4.501], [-6.371, 12.744, -4.501], [2.124, 8.496, -4.501], [-2.124, 4.248, -4.501], [-2.124, 8.496, -4.501], [-2.124, 10.62, -2.952], [-2.124, 14.868, -2.952], [-6.371, 10.62, -2.952], [2.124, 6.372, -2.952], [2.124, 10.62, -2.952], [-2.124, 6.372, -2.952], [0.0, 10.62, -1.5], [-4.247, 6.372, -1.5], [-4.247, 10.62, -1.5], [-4.247, 14.868, -1.5], [0.0, 2.124, -1.5], [0.0, 6.372, -1.5], [0.0, 12.744, -0.047], [-4.247, 8.496, -0.047], [-4.247, 12.744, -0.047], [0.0, 0.0, -0.047], [0.0, 4.248, -0.047], [0.0, 8.496, -0.047], [-2.124, 12.744, 1.5], [-6.371, 8.496, 1.5], [-6.371, 12.744, 1.5], [2.124, 8.496, 1.5], [-2.124, 4.248, 1.5], [-2.124, 8.496, 1.5], [-2.124, 10.62, 3.048], [-2.124, 14.868, 3.048], [-6.371, 10.62, 3.048], [2.124, 6.372, 3.048], [2.124, 10.62, 3.048], [-2.124, 6.372, 3.048], [0.0, 10.62, 4.501], [-4.247, 6.372, 4.501], [-4.247, 10.62, 4.501], [-4.247, 14.868, 4.501], [0.0, 2.124, 4.501], [0.0, 6.372, 4.501], [0.0, 12.744, 5.954], [-4.247, 8.496, 5.954], [-4.247, 12.744, 5.954], [0.0, 0.0, 5.954], [0.0, 4.248, 5.954], [0.0, 8.496, 5.954], [-2.124, 12.744, 7.501], [-6.371, 8.496, 7.501], [-6.371, 12.744, 7.501], [2.124, 8.496, 7.501], [-2.124, 4.248, 7.501], [-2.124, 8.496, 7.501], [-2.147, 10.614, 9.063], [-2.176, 14.875, 9.066], [-6.363, 10.606, 9.05], [2.141, 6.375, 9.051], [2.139, 10.618, 9.04], [-2.115, 6.38, 9.046], [0.02, 6.4, 10.48], [0.01, 10.613, 10.464], [0.016, 2.094, 10.501], [-4.267, 6.399, 10.471], [-4.276, 10.569, 10.562], [-4.281, 14.876, 10.594], [0.076, 4.25, 11.88], [-4.201, 4.264, 11.86], [0.039, 8.517, 11.957], [-4.244, 12.698, 12.004], [4.194, 8.539, 12.072], [-4.232, 8.43, 12.048], [-2.054, 4.343, 13.361], [-2.038, 12.596, 13.432], [-2.065, 8.518, 13.531], [2.095, 4.326, 13.59], [-6.428, 8.369, 13.642], [2.04, 8.648, 13.701], [-1.49, 6.401, 14.993], [-6.416, 10.576, 15.116], [-2.139, 14.482, 15.195], [-1.693, 10.612, 15.157], [-1.862, 2.674, 15.366], [2.341, 6.503, 15.304], [0.45, 4.409, 15.929], [-3.799, 16.47, 15.95], [0.587, 9.269, 16.002], [-3.831, 5.924, 16.252], [-4.055, 10.77, 16.249], [-4.198, 13.778, 17.104], [0.025, 11.973, 17.184], [0.115, 1.925, 17.21], [0.08, 6.92, 17.257], [-4.207, 8.615, 17.484], [3.093, 7.727, 18.153], [-5.355, 11.107, 18.234], [-1.14, 9.479, 18.195], [-5.384, 6.051, 18.202], [-1.115, 4.354, 18.227], [-2.487, 12.017, 18.448], [1.842, 5.099, 18.418], [1.848, 10.273, 18.433], [-6.764, 8.56, 18.474], [-2.424, 6.83, 18.44], [0.789, 8.159, 19.758], [0.766, 3.04, 19.834], [-3.533, 14.887, 19.733], [-3.423, 9.909, 19.908], [-3.488, 4.742, 19.806], [-0.455, 10.734, 20.367], [-0.426, 5.61, 20.389], [3.749, 8.99, 20.353], [-4.686, 12.418, 20.467], [-4.68, 7.342, 20.387], [-1.698, 8.099, 20.836], [-1.743, 3.031, 20.869], [2.484, 6.406, 20.858], [-5.974, 9.82, 20.881], [-1.718, 13.29, 20.935], [1.498, 9.434, 22.206], [1.508, 4.334, 22.26], [-7.027, 7.673, 22.108], [-2.696, 11.172, 22.267], [-2.754, 6.037, 22.21], [0.259, 11.978, 22.795], [0.286, 6.866, 22.806], [0.235, 1.763, 22.723], [-3.989, 13.658, 22.786], [-3.944, 8.592, 22.708], [-0.996, 9.353, 23.221], [-1.004, 4.306, 23.249], [3.248, 7.677, 23.226], [-5.224, 11.088, 23.241], [-5.226, 6.084, 23.341], [-2.01, 2.231, 24.605], [2.259, 5.606, 24.639], [-6.287, 8.927, 24.42], [-2.028, 12.444, 24.6], [-2.085, 7.296, 24.587], [-3.314, 4.749, 25.116], [1.007, 8.154, 25.096], [0.971, 3.025, 25.102], [-3.267, 14.91, 25.248], [-3.237, 9.823, 25.096], [-0.28, 10.676, 25.584], [-0.248, 5.639, 25.631], [-0.232, 0.476, 25.558], [-4.542, 12.289, 25.635], [-4.576, 7.368, 25.808]]}}], "notes_on_the_results": {"notes": ["at electron barriers under 0.10 eV the Fermi level is inside r²SCAN's own conduction band, whose electrons may hold the barrier up", "in 1 of its 4 cells the two crystals have mixed, so the interface isn't abrupt: the barrier there is that of the mixed layer found, and not of the contact's own crystal and face, and the interface energy includes the heat of that reaction, as far as this thin cell and short search let it go", "the search could add or remove atoms at the chemical potentials given, as if from a reservoir, and the interface energy includes what that gained; had the two crystals been their only source, with pure elements left over or the alloy's proportions shifted, the same cells would give 0.98 J/m², or less if those elements reacted in turn", "along (001) this ordered alloy is a stack of pure planes, and the search tried only three of each face's four endings, so which parent compound's layer meets the contact, and a surplus of up to a plane, may come from that limit or from only a slight preference"]}, "run_times": ["structure search with the learned potential PET-MAD, 4 runs (128 to 203 atoms): 747 to 1,478 s each on 16 vCPUs (AMD EPYC).", "r²SCAN relaxation in our DFT code, 2 runs (128 to 163 atoms): 301 to 853 s each on 16 vCPUs (AMD EPYC).", "r²SCAN single point in our DFT code (163 atoms): 721 s on 60 vCPUs (AMD EPYC).", "r²SCAN single point in our DFT code (128 atoms): 381 s on 16 vCPUs (Intel Xeon).", "r²SCAN relaxation in our DFT code, 2 runs (200 to 203 atoms): 282 to 524 s each on 60 vCPUs (AMD EPYC, Intel Xeon).", "r²SCAN single point in our DFT code, 2 runs (200 to 203 atoms): 213 to 355 s each on 60 vCPUs (AMD EPYC, Intel Xeon)."]}